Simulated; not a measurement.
{"series": "recombinative desorption, as the face changes (reaction: H* + H* → H₂(g); crystal: InN; cover of the other sites: H)", "what_changes": "the face", "about": "These values are gathered from the members' own records, and the series may have further members that aren't given here. A pair of members is compared in the methods that have both. The methods disagree on it if two put it in opposite orders, each by more than any stated margin, and it's otherwise too close to tell if one is within that margin. Signs are counted likewise. A percentage is null where the mean size is within the margin. Agreement between methods doesn't show that they're right.", "quantities": [{"quantity": "the barrier from the lowest earlier minimum on the surface to the saddle, in eV", "methods_and_checks": ["Plane-wave PAW DFT on slabs in the DFT code, with no zero-point terms. A learned potential proposed the structures, r²SCAN+rVV10 converged them, and any other method is a single point on those. This sort of step missed our check against measurements. Against 6 measured barriers to the desorption of H₂ from Si, Ge and diamond, and of HCl and HBr from Ge, with zero-point terms added and the lowest of our mechanisms for each, r²SCAN+rVV10 was off by 0.33 eV on average (15% of their mean size), and too high in 4. On the same structures the error was 0.34 eV (15%) in HSE06-D3(BJ), 0.43 eV (19%) in rev-vdW-DF2, 0.49 eV (21%) in RPBE. Of 8 differences over 0.3 eV between those cases, r²SCAN+rVV10 had the right sign in 8, and was off by 0.63 eV (39%) on average. Most of the references rest on desorption peaks with an assumed prefactor, and are uncertain by about 15%. The largest misses, on diamond, are each for one mechanism. RPBE has no dispersion term, so can put a state that dispersion binds, as it does a large adsorbed molecule, far too high. The methods' agreement is therefore also counted without it."], "members": [{"member": "(000-1), at two neighbouring top atoms (N–H and N–H), with one top atom in four uncovered", "note": "Its own record lists a doubt.", "r²SCAN+rVV10": 4.86, "HSE06-D3(BJ)": 5.15, "rev-vdW-DF2": 4.82, "RPBE": 4.78}, {"member": "(0001), at two neighbouring top atoms (In–H and In–H), with one top atom in four uncovered", "note": "Its own record lists a doubt. On a finer k-mesh, r²SCAN+rVV10 gives 1.21 eV. One of its states has partly filled levels, and so no true spin state.", "r²SCAN+rVV10": 1.25, "HSE06-D3(BJ)": 1.44, "rev-vdW-DF2": 1.05, "RPBE": 1.12}, {"member": "(0001)-2×2 with N adatoms, at an adatom and the nearest rest atom (N–H and In–H)", "note": "Its own record lists a doubt.", "r²SCAN+rVV10": 2.79, "HSE06-D3(BJ)": 2.96, "rev-vdW-DF2": 2.53, "RPBE": 2.54}], "agreement": {"margin": 0.03, "all methods but RPBE": {"on_each_member's_sign": {"agree": 3, "disagree": 0}, "on_each_pair's_order": {"agree": 3, "disagree": 0}}, "all methods": {"on_each_member's_sign": {"agree": 3, "disagree": 0}, "on_each_pair's_order": {"agree": 3, "disagree": 0}}, "HSE06-D3(BJ) against r²SCAN+rVV10": {"on_each_member's_sign": {"agree": 3, "disagree": 0}, "on_each_pair's_order": {"agree": 3, "disagree": 0}, "mean_difference": 0.217, "mean_absolute_difference_as_percent_of_the_mean_size": 7.3, "mean_absolute_difference_in_changes_between_members_as_percent_of_their_mean_size": 3.3}, "rev-vdW-DF2 against r²SCAN+rVV10": {"on_each_member's_sign": {"agree": 3, "disagree": 0}, "on_each_pair's_order": {"agree": 3, "disagree": 0}, "mean_difference": -0.167, "mean_absolute_difference_as_percent_of_the_mean_size": 5.6, "mean_absolute_difference_in_changes_between_members_as_percent_of_their_mean_size": 6.1}, "RPBE against r²SCAN+rVV10": {"on_each_member's_sign": {"agree": 3, "disagree": 0}, "on_each_pair's_order": {"agree": 3, "disagree": 0}, "mean_difference": -0.153, "mean_absolute_difference_as_percent_of_the_mean_size": 5.2, "mean_absolute_difference_in_changes_between_members_as_percent_of_their_mean_size": 4.7}}}, {"quantity": "the largest rise on the whole way from the reactants to the products, any desorption included, in eV", "methods_and_checks": ["Plane-wave PAW DFT on slabs in the DFT code, with no zero-point terms. A learned potential proposed the structures, r²SCAN+rVV10 converged them, and any other method is a single point on those. This sort of step missed our check against measurements. Against 6 measured barriers to the desorption of H₂ from Si, Ge and diamond, and of HCl and HBr from Ge, with zero-point terms added and the lowest of our mechanisms for each, r²SCAN+rVV10 was off by 0.33 eV on average (15% of their mean size), and too high in 4. On the same structures the error was 0.34 eV (15%) in HSE06-D3(BJ), 0.43 eV (19%) in rev-vdW-DF2, 0.49 eV (21%) in RPBE. Of 8 differences over 0.3 eV between those cases, r²SCAN+rVV10 had the right sign in 8, and was off by 0.63 eV (39%) on average. Most of the references rest on desorption peaks with an assumed prefactor, and are uncertain by about 15%. The largest misses, on diamond, are each for one mechanism. RPBE has no dispersion term, so can put a state that dispersion binds, as it does a large adsorbed molecule, far too high. The methods' agreement is therefore also counted without it."], "members": [{"member": "(000-1), at two neighbouring top atoms (N–H and N–H), with one top atom in four uncovered", "note": "Its own record lists a doubt.", "r²SCAN+rVV10": 4.86, "HSE06-D3(BJ)": 5.15, "rev-vdW-DF2": 4.82, "RPBE": 4.78}, {"member": "(0001), at two neighbouring top atoms (In–H and In–H), with one top atom in four uncovered", "note": "Its own record lists a doubt. On a finer k-mesh, r²SCAN+rVV10 gives 1.21 eV. One of its states has partly filled levels, and so no true spin state.", "r²SCAN+rVV10": 1.25, "HSE06-D3(BJ)": 1.44, "rev-vdW-DF2": 1.05, "RPBE": 1.12}, {"member": "(0001)-2×2 with N adatoms, at an adatom and the nearest rest atom (N–H and In–H)", "note": "Its own record lists a doubt.", "r²SCAN+rVV10": 2.79, "HSE06-D3(BJ)": 2.96, "rev-vdW-DF2": 2.53, "RPBE": 2.54}], "agreement": {"margin": 0.03, "all methods but RPBE": {"on_each_member's_sign": {"agree": 3, "disagree": 0}, "on_each_pair's_order": {"agree": 3, "disagree": 0}}, "all methods": {"on_each_member's_sign": {"agree": 3, "disagree": 0}, "on_each_pair's_order": {"agree": 3, "disagree": 0}}, "HSE06-D3(BJ) against r²SCAN+rVV10": {"on_each_member's_sign": {"agree": 3, "disagree": 0}, "on_each_pair's_order": {"agree": 3, "disagree": 0}, "mean_difference": 0.217, "mean_absolute_difference_as_percent_of_the_mean_size": 7.3, "mean_absolute_difference_in_changes_between_members_as_percent_of_their_mean_size": 3.3}, "rev-vdW-DF2 against r²SCAN+rVV10": {"on_each_member's_sign": {"agree": 3, "disagree": 0}, "on_each_pair's_order": {"agree": 3, "disagree": 0}, "mean_difference": -0.167, "mean_absolute_difference_as_percent_of_the_mean_size": 5.6, "mean_absolute_difference_in_changes_between_members_as_percent_of_their_mean_size": 6.1}, "RPBE against r²SCAN+rVV10": {"on_each_member's_sign": {"agree": 3, "disagree": 0}, "on_each_pair's_order": {"agree": 3, "disagree": 0}, "mean_difference": -0.153, "mean_absolute_difference_as_percent_of_the_mean_size": 5.2, "mean_absolute_difference_in_changes_between_members_as_percent_of_their_mean_size": 4.7}}}, {"quantity": "the reaction energy, in eV", "methods_and_checks": ["Plane-wave PAW DFT on slabs in the DFT code, with no zero-point terms. A learned potential proposed the structures, r²SCAN+rVV10 converged them, and any other method is a single point on those. This sort of step missed our check against measurements. Against 6 measured barriers to the desorption of H₂ from Si, Ge and diamond, and of HCl and HBr from Ge, with zero-point terms added and the lowest of our mechanisms for each, r²SCAN+rVV10 was off by 0.33 eV on average (15% of their mean size), and too high in 4. On the same structures the error was 0.34 eV (15%) in HSE06-D3(BJ), 0.43 eV (19%) in rev-vdW-DF2, 0.49 eV (21%) in RPBE. Of 8 differences over 0.3 eV between those cases, r²SCAN+rVV10 had the right sign in 8, and was off by 0.63 eV (39%) on average. Most of the references rest on desorption peaks with an assumed prefactor, and are uncertain by about 15%. The largest misses, on diamond, are each for one mechanism. RPBE has no dispersion term, so can put a state that dispersion binds, as it does a large adsorbed molecule, far too high. The methods' agreement is therefore also counted without it."], "members": [{"member": "(000-1), at two neighbouring top atoms (N–H and N–H), with one top atom in four uncovered", "note": "Its own record lists a doubt.", "r²SCAN+rVV10": 4.73, "HSE06-D3(BJ)": 5.06, "rev-vdW-DF2": 4.71, "RPBE": 4.49}, {"member": "(0001), at two neighbouring top atoms (In–H and In–H), with one top atom in four uncovered", "note": "Its own record lists a doubt. One of its states has partly filled levels, and so no true spin state.", "r²SCAN+rVV10": 0.79, "HSE06-D3(BJ)": 0.94, "rev-vdW-DF2": 0.46, "RPBE": 0.39}, {"member": "(0001)-2×2 with N adatoms, at an adatom and the nearest rest atom (N–H and In–H)", "note": "Its own record lists a doubt.", "r²SCAN+rVV10": 2.67, "HSE06-D3(BJ)": 2.88, "rev-vdW-DF2": 2.34, "RPBE": 2.15}], "agreement": {"margin": 0.03, "all methods but RPBE": {"on_each_member's_sign": {"agree": 3, "disagree": 0}, "on_each_pair's_order": {"agree": 3, "disagree": 0}}, "all methods": {"on_each_member's_sign": {"agree": 3, "disagree": 0}, "on_each_pair's_order": {"agree": 3, "disagree": 0}}, "HSE06-D3(BJ) against r²SCAN+rVV10": {"on_each_member's_sign": {"agree": 3, "disagree": 0}, "on_each_pair's_order": {"agree": 3, "disagree": 0}, "mean_difference": 0.23, "mean_absolute_difference_as_percent_of_the_mean_size": 8.4, "mean_absolute_difference_in_changes_between_members_as_percent_of_their_mean_size": 4.6}, "rev-vdW-DF2 against r²SCAN+rVV10": {"on_each_member's_sign": {"agree": 3, "disagree": 0}, "on_each_pair's_order": {"agree": 3, "disagree": 0}, "mean_difference": -0.227, "mean_absolute_difference_as_percent_of_the_mean_size": 8.3, "mean_absolute_difference_in_changes_between_members_as_percent_of_their_mean_size": 7.9}, "RPBE against r²SCAN+rVV10": {"on_each_member's_sign": {"agree": 3, "disagree": 0}, "on_each_pair's_order": {"agree": 3, "disagree": 0}, "mean_difference": -0.387, "mean_absolute_difference_as_percent_of_the_mean_size": 14.2, "mean_absolute_difference_in_changes_between_members_as_percent_of_their_mean_size": 7.1}}}]}